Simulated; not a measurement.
{"material": "amorphous Ca₀.₈Ta₀.₂O₁.₃ on GaN", "family": "amorphous insulators on GaN and silicon carbide", "design": {"channel": "GaN", "host": "Ca", "guest": "Ta", "share": 0.2, "nitrogen": 0}, "what": "one periodic stack of amorphous Ca₀.₈Ta₀.₂O₁.₃ and GaN(0001), with two interfaces", "formula": "Ca40Ga120Ta10H18N120O74", "method": "Quenched from the melt with the learned potential PET-MAD, and partly relaxed in r²SCAN with the channel's inner planes held. The barriers use this stack's line-up, HSE06 edges for the channel, and dielectric-dependent PBE0 edges for the vibrating glass. The channel is two mirrored halves, whose backs are capped with hydrogen and face each other across a gap.", "check_against_measurements": {"summary": "Barriers for holes were compared with 18 photoemission values from three groups, mostly of simple oxides on GaN. A change of insulator within one group's values was 0.63 eV off, against 1.03 eV for predicting no change, but among the metal oxides alone it was hardly better than predicting no change. Barriers for electrons failed the same check (1.6 eV off, no better than no change), and oxynitrides, the interface's own dipole and the other properties are unchecked.", "properties": {"barrier for holes": {"bar": "missed, with an error in a change of 0.63 eV, where 0.5 was allowed and predicting no change gives 1.03", "least_change_taken_as_resolved": "0.65 eV"}}, "failed": {"barrier for electrons": "an error in a change of 1.63 eV, against a bar of 0.50 and 1.60 for predicting no change"}}, "known_limit": "Against 12 measured cases on GaN and SiC, ten of this method's conduction edges were within about 0.8 eV, as often high as low. MgO's was about 3 eV too low, and that of an oxide of Al and Ti 1.5 eV too high. So a change in the barrier for electrons between insulators was no better than predicting none.", "caveats": ["By our own rule, a cell is partly crystallised if its cations' strongest Bragg peak is over half a perfect crystal's. Glassy ones have 0.15 to 0.4 of it, and some lie between.", "The hybrid's gaps of these glasses can miss those of real films by about 2 eV either way. Silica's is 9.9 eV against a measured 8.9 (Afanas'ev and Stesmans, 2000), and MgO's barriers on GaN are 2.3 eV for holes and 0.1 for electrons, against a measured 1.2 and 2.8 (Supardan and colleagues, 2019)."], "quench_ps": 13.8, "partly_crystallised": false, "strongest_bragg_peak_of_the_cations": 0.377, "barriers_ev": {"electrons": 0.754, "holes": 1.581}, "r2scan_gap_at_one_k_point_ev": 2.385, "largest_force_left_ev_angstrom": 0.097, "structure_from_learned_potential": {"lattice_angstrom": [[9.567, 5.524, 0.0], [-9.567, 5.524, 0.0], [0.0, 0.0, 50.47]], "sites_fractional": [["Ga", 0.9985, 0.5036, 0.5463], ["Ga", 0.1688, 0.8364, 0.5574], ["Ga", 0.0058, 0.9991, 0.5568], ["Ga", 0.1723, 0.3302, 0.557], ["Ga", 0.3231, 0.6553, 0.5564], ["Ga", 0.3372, 0.1707, 0.5562], ["Ga", 0.5089, 0.5018, 0.5565], ["Ga", 0.663, 0.8344, 0.5576], ["Ga", 0.4984, 0.0013, 0.5577], ["Ga", 0.6662, 0.3296, 0.5568], ["Ga", 0.837, 0.6713, 0.555], ["Ga", 0.8362, 0.1716, 0.5581], ["N", 0.1663, 0.6714, 0.542], ["N", 0.3335, 0.0004, 0.5436], ["N", 0.1666, 0.1646, 0.5429], ["N", 0.3376, 0.4974, 0.5434], ["N", 0.4931, 0.8294, 0.5446], ["N", 0.5054, 0.335, 0.5426], ["N", 0.6712, 0.673, 0.5433], ["N", 0.8361, 0.002, 0.5453], ["N", 0.6676, 0.1632, 0.5436], ["N", 0.8298, 0.5006, 0.5421], ["N", 0.0042, 0.8348, 0.5427], ["N", 0.0041, 0.3369, 0.5434], ["Ga", 0.1697, 0.6705, 0.5033], ["Ga", 0.3338, 0.0004, 0.5051], ["Ga", 0.1667, 0.1659, 0.5047], ["Ga", 0.3342, 0.4994, 0.505], ["Ga", 0.4995, 0.8335, 0.5055], ["Ga", 0.5004, 0.3335, 0.5047], ["Ga", 0.6666, 0.6677, 0.5048], ["Ga", 0.8337, 0.9998, 0.5058], ["Ga", 0.6665, 0.1657, 0.5052], ["Ga", 0.8296, 0.4997, 0.5033], ["Ga", 0.0012, 0.8341, 0.5045], ["Ga", 0.0005, 0.3305, 0.504], ["N", 0.0, 0.5, 0.4918], ["N", 0.1667, 0.8333, 0.4918], ["N", 0.0, 0.0, 0.4918], ["N", 0.1667, 0.3333, 0.4918], ["N", 0.3333, 0.6667, 0.4918], ["N", 0.3333, 0.1667, 0.4918], ["N", 0.5, 0.5, 0.4918], ["N", 0.6667, 0.8333, 0.4918], ["N", 0.5, 0.0, 0.4918], ["N", 0.6667, 0.3333, 0.4918], ["N", 0.8333, 0.6667, 0.4918], ["N", 0.8333, 0.1667, 0.4918], ["Ga", 0.0, 0.5, 0.453], ["Ga", 0.1667, 0.8333, 0.453], ["Ga", 0.0, 0.0, 0.453], ["Ga", 0.1667, 0.3333, 0.453], ["Ga", 0.3333, 0.6667, 0.453], ["Ga", 0.3333, 0.1667, 0.453], ["Ga", 0.5, 0.5, 0.453], ["Ga", 0.6667, 0.8333, 0.453], ["Ga", 0.5, 0.0, 0.453], ["Ga", 0.6667, 0.3333, 0.453], ["Ga", 0.8333, 0.6667, 0.453], ["Ga", 0.8333, 0.1667, 0.453], ["N", 0.1667, 0.6667, 0.4403], ["N", 0.3333, 1.0, 0.4403], ["N", 0.1667, 0.1667, 0.4403], ["N", 0.3333, 0.5, 0.4403], ["N", 0.5, 0.8333, 0.4403], ["N", 0.5, 0.3333, 0.4403], ["N", 0.6667, 0.6667, 0.4403], ["N", 0.8333, 1.0, 0.4403], ["N", 0.6667, 0.1667, 0.4403], ["N", 0.8333, 0.5, 0.4403], ["N", 0.0, 0.8333, 0.4403], ["N", 1.0, 0.3333, 0.4403], ["Ga", 0.1667, 0.6667, 0.4016], ["Ga", 0.3333, 1.0, 0.4016], ["Ga", 0.1667, 0.1667, 0.4016], ["Ga", 0.3333, 0.5, 0.4016], ["Ga", 0.5, 0.8333, 0.4016], ["Ga", 0.5, 0.3333, 0.4016], ["Ga", 0.6667, 0.6667, 0.4016], ["Ga", 0.8333, 1.0, 0.4016], ["Ga", 0.6667, 0.1667, 0.4016], ["Ga", 0.8333, 0.5, 0.4016], ["Ga", 0.0, 0.8333, 0.4016], ["Ga", 1.0, 0.3333, 0.4016], ["N", 0.0, 0.5, 0.3889], ["N", 0.1667, 0.8333, 0.3889], ["N", 0.0, 0.0, 0.3889], ["N", 0.1667, 0.3333, 0.3889], ["N", 0.3333, 0.6667, 0.3889], ["N", 0.3333, 0.1667, 0.3889], ["N", 0.5, 0.5, 0.3889], ["N", 0.6667, 0.8333, 0.3889], ["N", 0.5, 0.0, 0.3889], ["N", 0.6667, 0.3333, 0.3889], ["N", 0.8333, 0.6667, 0.3889], ["N", 0.8333, 0.1667, 0.3889], ["Ga", 0.0, 0.5, 0.3501], ["Ga", 0.1667, 0.8333, 0.3501], ["Ga", 0.0, 0.0, 0.3501], ["Ga", 0.1667, 0.3333, 0.3501], ["Ga", 0.3333, 0.6667, 0.3501], ["Ga", 0.3333, 0.1667, 0.3501], ["Ga", 0.5, 0.5, 0.3501], ["Ga", 0.6667, 0.8333, 0.3501], ["Ga", 0.5, 0.0, 0.3501], ["Ga", 0.6667, 0.3333, 0.3501], ["Ga", 0.8333, 0.6667, 0.3501], ["Ga", 0.8333, 0.1667, 0.3501], ["N", 0.1667, 0.6667, 0.3374], ["N", 0.3333, 1.0, 0.3374], ["N", 0.1667, 0.1667, 0.3374], ["N", 0.3333, 0.5, 0.3374], ["N", 0.5, 0.8333, 0.3374], ["N", 0.5, 0.3333, 0.3374], ["N", 0.6667, 0.6667, 0.3374], ["N", 0.8333, 1.0, 0.3374], ["N", 0.6667, 0.1667, 0.3374], ["N", 0.8333, 0.5, 0.3374], ["N", 0.0, 0.8333, 0.3374], ["N", 1.0, 0.3333, 0.3374], ["H", 0.3333, 1.0, 0.3172], ["H", 0.1667, 0.1667, 0.3172], ["H", 0.3333, 0.5, 0.3172], ["H", 0.5, 0.8333, 0.3172], ["H", 0.6667, 0.6667, 0.3172], ["H", 0.6667, 0.1667, 0.3172], ["H", 0.8333, 0.5, 0.3172], ["H", 0.0, 0.8333, 0.3172], ["H", 1.0, 0.3333, 0.3172], ["Ga", 0.0072, 0.4967, 0.9975], ["Ga", 0.1587, 0.8268, 0.9993], ["Ga", 0.0061, 0.0105, 0.9969], ["Ga", 0.1656, 0.3346, 0.006], ["Ga", 0.3359, 0.6764, 0.9991], ["Ga", 0.3421, 0.1647, 0.9989], ["Ga", 0.4914, 0.495, 0.9974], ["Ga", 0.6687, 0.8316, 0.9988], ["Ga", 0.4968, 0.0026, 0.0097], ["Ga", 0.6704, 0.3411, 0.9956], ["Ga", 0.8335, 0.6687, 0.0009], ["Ga", 0.8218, 0.1575, 0.9979], ["N", 0.1659, 0.6644, 0.0128], ["N", 0.325, 0.9933, 0.0145], ["N", 0.1753, 0.1706, 0.0123], ["N", 0.3312, 0.5056, 0.0126], ["N", 0.5051, 0.8375, 0.0139], ["N", 0.5039, 0.3361, 0.0117], ["N", 0.6597, 0.6612, 0.0121], ["N", 0.8353, 0.9996, 0.0117], ["N", 0.665, 0.1732, 0.0129], ["N", 0.84, 0.5015, 0.0111], ["N", 0.9983, 0.8406, 0.0123], ["N", 0.992, 0.3233, 0.0127], ["Ga", 0.1663, 0.6661, 0.0509], ["Ga", 0.3294, 0.9989, 0.0527], ["Ga", 0.1673, 0.165, 0.0514], ["Ga", 0.3352, 0.5023, 0.0516], ["Ga", 0.501, 0.8314, 0.0524], ["Ga", 0.5016, 0.3343, 0.0503], ["Ga", 0.6654, 0.6656, 0.0507], ["Ga", 0.8341, 0.9999, 0.0504], ["Ga", 0.6698, 0.1711, 0.0519], ["Ga", 0.8344, 0.4999, 0.0502], ["Ga", 0.9996, 0.8348, 0.0508], ["Ga", 0.9975, 0.3325, 0.0516], ["N", 0.0, 0.5, 0.0641], ["N", 0.1667, 0.8333, 0.0641], ["N", 0.0, 0.0, 0.0641], ["N", 0.1667, 0.3333, 0.0641], ["N", 0.3333, 0.6667, 0.0641], ["N", 0.3333, 0.1667, 0.0641], ["N", 0.5, 0.5, 0.0641], ["N", 0.6667, 0.8333, 0.0641], ["N", 0.5, 0.0, 0.0641], ["N", 0.6667, 0.3333, 0.0641], ["N", 0.8333, 0.6667, 0.0641], ["N", 0.8333, 0.1667, 0.0641], ["Ga", 0.0, 0.5, 0.1029], ["Ga", 0.1667, 0.8333, 0.1029], ["Ga", 0.0, 0.0, 0.1029], ["Ga", 0.1667, 0.3333, 0.1029], ["Ga", 0.3333, 0.6667, 0.1029], ["Ga", 0.3333, 0.1667, 0.1029], ["Ga", 0.5, 0.5, 0.1029], ["Ga", 0.6667, 0.8333, 0.1029], ["Ga", 0.5, 0.0, 0.1029], ["Ga", 0.6667, 0.3333, 0.1029], ["Ga", 0.8333, 0.6667, 0.1029], ["Ga", 0.8333, 0.1667, 0.1029], ["N", 0.1667, 0.6667, 0.1156], ["N", 0.3333, 1.0, 0.1156], ["N", 0.1667, 0.1667, 0.1156], ["N", 0.3333, 0.5, 0.1156], ["N", 0.5, 0.8333, 0.1156], ["N", 0.5, 0.3333, 0.1156], ["N", 0.6667, 0.6667, 0.1156], ["N", 0.8333, 1.0, 0.1156], ["N", 0.6667, 0.1667, 0.1156], ["N", 0.8333, 0.5, 0.1156], ["N", 0.0, 0.8333, 0.1156], ["N", 1.0, 0.3333, 0.1156], ["Ga", 0.1667, 0.6667, 0.1544], ["Ga", 0.3333, 1.0, 0.1544], ["Ga", 0.1667, 0.1667, 0.1544], ["Ga", 0.3333, 0.5, 0.1544], ["Ga", 0.5, 0.8333, 0.1544], ["Ga", 0.5, 0.3333, 0.1544], ["Ga", 0.6667, 0.6667, 0.1544], ["Ga", 0.8333, 1.0, 0.1544], ["Ga", 0.6667, 0.1667, 0.1544], ["Ga", 0.8333, 0.5, 0.1544], ["Ga", 0.0, 0.8333, 0.1544], ["Ga", 1.0, 0.3333, 0.1544], ["N", 0.0, 0.5, 0.1671], ["N", 0.1667, 0.8333, 0.1671], ["N", 0.0, 0.0, 0.1671], ["N", 0.1667, 0.3333, 0.1671], ["N", 0.3333, 0.6667, 0.1671], ["N", 0.3333, 0.1667, 0.1671], ["N", 0.5, 0.5, 0.1671], ["N", 0.6667, 0.8333, 0.1671], ["N", 0.5, 0.0, 0.1671], ["N", 0.6667, 0.3333, 0.1671], ["N", 0.8333, 0.6667, 0.1671], ["N", 0.8333, 0.1667, 0.1671], ["Ga", 0.0, 0.5, 0.2058], ["Ga", 0.1667, 0.8333, 0.2058], ["Ga", 0.0, 0.0, 0.2058], ["Ga", 0.1667, 0.3333, 0.2058], ["Ga", 0.3333, 0.6667, 0.2058], ["Ga", 0.3333, 0.1667, 0.2058], ["Ga", 0.5, 0.5, 0.2058], ["Ga", 0.6667, 0.8333, 0.2058], ["Ga", 0.5, 0.0, 0.2058], ["Ga", 0.6667, 0.3333, 0.2058], ["Ga", 0.8333, 0.6667, 0.2058], ["Ga", 0.8333, 0.1667, 0.2058], ["N", 0.1667, 0.6667, 0.2185], ["N", 0.3333, 1.0, 0.2185], ["N", 0.1667, 0.1667, 0.2185], ["N", 0.3333, 0.5, 0.2185], ["N", 0.5, 0.8333, 0.2185], ["N", 0.5, 0.3333, 0.2185], ["N", 0.6667, 0.6667, 0.2185], ["N", 0.8333, 1.0, 0.2185], ["N", 0.6667, 0.1667, 0.2185], ["N", 0.8333, 0.5, 0.2185], ["N", 0.0, 0.8333, 0.2185], ["N", 1.0, 0.3333, 0.2185], ["H", 0.3333, 1.0, 0.2387], ["H", 0.1667, 0.1667, 0.2387], ["H", 0.3333, 0.5, 0.2387], ["H", 0.5, 0.8333, 0.2387], ["H", 0.6667, 0.6667, 0.2387], ["H", 0.6667, 0.1667, 0.2387], ["H", 0.8333, 0.5, 0.2387], ["H", 0.0, 0.8333, 0.2387], ["H", 1.0, 0.3333, 0.2387], ["Ca", 0.4834, 0.3184, 0.9397], ["Ca", 0.9027, 0.205, 0.7972], ["O", 0.2711, 0.0492, 0.7091], ["O", 0.5936, 0.4829, 0.6484], ["O", 0.6688, 0.7605, 0.7003], ["O", 0.8687, 0.6763, 0.591], ["O", 0.0699, 0.8986, 0.8577], ["Ta", 0.2402, 0.5696, 0.7928], ["O", 0.6584, 0.6014, 0.9134], ["O", 0.1557, 0.2703, 0.7237], ["Ca", 0.1818, 0.6692, 0.9405], ["Ca", 0.8349, 0.9918, 0.9379], ["O", 0.7297, 0.7476, 0.8317], ["O", 0.3537, 0.1143, 0.8334], ["O", 0.7934, 0.3114, 0.7705], ["O", 0.9149, 0.107, 0.7577], ["O", 0.95, 0.9245, 0.7255], ["O", 0.2826, 0.1957, 0.9126], ["O", 0.646, 0.8412, 0.594], ["Ca", 0.8864, 0.8641, 0.6775], ["O", 0.0866, 0.4491, 0.6496], ["Ca", 0.9165, 0.5802, 0.8011], ["O", 0.0381, 0.0686, 0.9614], ["O", 0.1556, 0.3782, 0.7993], ["O", 0.1296, 0.651, 0.6847], ["O", 0.9244, 0.1981, 0.9128], ["Ca", 0.3133, 0.0758, 0.8792], ["O", 0.4975, 0.3484, 0.6974], ["O", 0.5218, 0.8139, 0.8608], ["Ca", 0.2345, 0.1908, 0.6849], ["Ca", 0.185, 0.9915, 0.9406], ["O", 0.3476, 0.1931, 0.5913], ["O", 0.2636, 0.6216, 0.5908], ["O", 0.2769, 0.8203, 0.8616], ["O", 0.7451, 0.0517, 0.6473], ["O", 0.3702, 0.7291, 0.9645], ["Ca", 0.9764, 0.9419, 0.7744], ["O", 0.4738, 0.3769, 0.7817], ["O", 0.6581, 0.8342, 0.963], ["O", 0.5327, 0.2148, 0.7509], ["Ca", 0.135, 0.2559, 0.9299], ["O", 0.8075, 0.098, 0.7092], ["O", 0.5433, 0.5121, 0.5919], ["O", 0.5146, 0.1178, 0.6584], ["O", 0.7244, 0.7851, 0.765], ["Ca", 0.4946, 0.6575, 0.9388], ["O", 0.844, 0.8127, 0.6348], ["Ta", 0.6438, 0.3548, 0.7774], ["Ca", 0.3558, 0.991, 0.7427], ["O", 0.4026, 0.5896, 0.6426], ["O", 0.1272, 0.9226, 0.6454], ["O", 0.0092, 0.9658, 0.5937], ["Ca", 0.4303, 0.7993, 0.6106], ["O", 0.9883, 0.0535, 0.8149], ["Ta", 0.0048, 0.819, 0.6161], ["Ta", 0.9737, 0.1041, 0.7222], ["O", 0.9348, 0.5707, 0.9166], ["Ca", 0.3508, 0.3636, 0.6139], ["Ca", 0.0564, 0.4272, 0.6041], ["Ca", 0.1257, 0.4763, 0.7216], ["O", 0.1319, 0.8043, 0.9643], ["O", 0.8614, 0.1959, 0.594], ["Ca", 0.086, 0.7573, 0.8879], ["O", 0.4867, 0.0042, 0.5944], ["O", 0.7209, 0.0996, 0.8265], ["O", 0.6106, 0.9058, 0.9108], ["Ca", 0.5794, 0.9613, 0.6776], ["Ta", 0.2603, 0.6005, 0.6622], ["O", 0.216, 0.5971, 0.7576], ["Ca", 0.6727, 0.1605, 0.6177], ["Ta", 0.4195, 0.8523, 0.8871], ["O", 0.9483, 0.831, 0.9159], ["O", 0.0466, 0.466, 0.9635], ["Ta", 0.9302, 0.5419, 0.6737], ["O", 0.6879, 0.3615, 0.9594], ["O", 0.3068, 0.5443, 0.6932], ["Ca", 0.2663, 0.2123, 0.8061], ["Ca", 0.7144, 0.2163, 0.7287], ["O", 0.0092, 0.1031, 0.6822], ["Ca", 0.5796, 0.1776, 0.8389], ["Ca", 0.61, 0.8701, 0.8218], ["Ca", 0.7825, 0.6891, 0.7315], ["O", 0.3616, 0.8004, 0.6553], ["O", 0.9621, 0.6296, 0.6388], ["Ca", 0.7581, 0.0819, 0.8801], ["O", 0.1613, 0.3198, 0.5927], ["O", 0.2201, 0.0686, 0.7714], ["Ca", 0.2069, 0.8796, 0.8247], ["O", 0.7558, 0.3725, 0.6573], ["O", 0.1403, 0.643, 0.8098], ["Ca", 0.8579, 0.332, 0.9391], ["O", 0.2847, 0.8942, 0.9111], ["O", 0.8179, 0.6777, 0.9649], ["O", 0.5291, 0.0676, 0.88], ["O", 0.9762, 0.7989, 0.8086], ["Ca", 0.3314, 0.0444, 0.6186], ["O", 0.3442, 0.6816, 0.9069], ["O", 0.4328, 0.6685, 0.8], ["Ca", 0.6538, 0.8842, 0.7351], ["Ca", 0.8513, 0.0089, 0.6134], ["Ca", 0.6238, 0.675, 0.6207], ["Ca", 0.6587, 0.7469, 0.8793], ["Ca", 0.7463, 0.4975, 0.6167], ["O", 0.1635, 0.8385, 0.5946], ["Ca", 0.3429, 0.249, 0.7438], ["O", 0.6927, 0.3848, 0.8139], ["O", 0.3658, 0.2359, 0.6487], ["Ta", 0.9238, 0.8986, 0.8377], ["Ca", 0.2481, 0.8961, 0.6784], ["Ta", 0.5445, 0.3047, 0.6646], ["Ta", 0.8334, 0.6553, 0.9295], ["Ca", 0.5163, 0.5637, 0.6825], ["O", 0.5234, 0.9755, 0.7211], ["O", 0.4359, 0.4627, 0.9625], ["O", 0.3732, 0.1321, 0.9652], ["O", 0.9133, 0.3986, 0.6998], ["Ca", 0.9063, 0.2281, 0.6697], ["O", 0.866, 0.6416, 0.6918], ["O", 0.8469, 0.9465, 0.8668], ["O", 0.7041, 0.3328, 0.5915], ["Ca", 0.5421, 0.9549, 0.9502], ["O", 0.7566, 0.5408, 0.7663], ["O", 0.7675, 0.1285, 0.9632], ["Ca", 0.6127, 0.6169, 0.7935]]}, "structure_after_r2scan": {"lattice_angstrom": [[9.567, 5.524, 0.0], [-9.567, 5.524, 0.0], [0.0, 0.0, 50.47]], "sites_fractional": [["Ga", 0.9981, 0.5027, 0.5463], ["Ga", 0.1682, 0.8348, 0.5573], ["Ga", 0.0046, 0.9966, 0.5569], ["Ga", 0.1715, 0.3283, 0.5568], ["Ga", 0.3218, 0.6531, 0.5564], ["Ga", 0.3366, 0.169, 0.5563], ["Ga", 0.5089, 0.4999, 0.5566], ["Ga", 0.6604, 0.831, 0.5575], ["Ga", 0.497, 0.999, 0.5576], ["Ga", 0.6664, 0.3282, 0.5567], ["Ga", 0.8369, 0.6687, 0.5549], ["Ga", 0.8349, 0.1687, 0.558], ["N", 0.1659, 0.6703, 0.542], ["N", 0.3326, 0.9991, 0.5437], ["N", 0.1655, 0.1622, 0.5431], ["N", 0.3374, 0.4957, 0.5435], ["N", 0.4918, 0.8275, 0.5445], ["N", 0.5049, 0.3332, 0.5428], ["N", 0.6711, 0.6711, 0.5435], ["N", 0.8349, 0.9992, 0.5454], ["N", 0.6668, 0.1613, 0.5436], ["N", 0.829, 0.4986, 0.5419], ["N", 0.0038, 0.8331, 0.5428], ["N", 0.0031, 0.3355, 0.5436], ["Ga", 0.1698, 0.6707, 0.5034], ["Ga", 0.3337, 0.0003, 0.5052], ["Ga", 0.1667, 0.1656, 0.5048], ["Ga", 0.3344, 0.4993, 0.505], ["Ga", 0.4992, 0.8332, 0.5055], ["Ga", 0.5004, 0.3333, 0.5047], ["Ga", 0.6666, 0.6675, 0.5049], ["Ga", 0.8335, 0.9993, 0.5058], ["Ga", 0.6662, 0.1654, 0.5052], ["Ga", 0.8295, 0.4995, 0.5033], ["Ga", 0.0012, 0.8341, 0.5046], ["Ga", 0.0004, 0.3304, 0.5041], ["N", 0.0, 0.5, 0.4918], ["N", 0.1667, 0.8333, 0.4918], ["N", 0.0, 0.0, 0.4918], ["N", 0.1667, 0.3333, 0.4918], ["N", 0.3333, 0.6667, 0.4918], ["N", 0.3333, 0.1667, 0.4918], ["N", 0.5, 0.5, 0.4918], ["N", 0.6667, 0.8333, 0.4918], ["N", 0.5, 0.0, 0.4918], ["N", 0.6667, 0.3333, 0.4918], ["N", 0.8333, 0.6667, 0.4918], ["N", 0.8333, 0.1667, 0.4918], ["Ga", 0.0, 0.5, 0.453], ["Ga", 0.1667, 0.8333, 0.453], ["Ga", 0.0, 0.0, 0.453], ["Ga", 0.1667, 0.3333, 0.453], ["Ga", 0.3333, 0.6667, 0.453], ["Ga", 0.3333, 0.1667, 0.453], ["Ga", 0.5, 0.5, 0.453], ["Ga", 0.6667, 0.8333, 0.453], ["Ga", 0.5, 0.0, 0.453], ["Ga", 0.6667, 0.3333, 0.453], ["Ga", 0.8333, 0.6667, 0.453], ["Ga", 0.8333, 0.1667, 0.453], ["N", 0.1667, 0.6667, 0.4403], ["N", 0.3333, 1.0, 0.4403], ["N", 0.1667, 0.1667, 0.4403], ["N", 0.3333, 0.5, 0.4403], ["N", 0.5, 0.8333, 0.4403], ["N", 0.5, 0.3333, 0.4403], ["N", 0.6667, 0.6667, 0.4403], ["N", 0.8333, 1.0, 0.4403], ["N", 0.6667, 0.1667, 0.4403], ["N", 0.8333, 0.5, 0.4403], ["N", 0.0, 0.8333, 0.4403], ["N", 1.0, 0.3333, 0.4403], ["Ga", 0.1667, 0.6667, 0.4016], ["Ga", 0.3333, 1.0, 0.4016], ["Ga", 0.1667, 0.1667, 0.4016], ["Ga", 0.3333, 0.5, 0.4016], ["Ga", 0.5, 0.8333, 0.4016], ["Ga", 0.5, 0.3333, 0.4016], ["Ga", 0.6667, 0.6667, 0.4016], ["Ga", 0.8333, 1.0, 0.4016], ["Ga", 0.6667, 0.1667, 0.4016], ["Ga", 0.8333, 0.5, 0.4016], ["Ga", 0.0, 0.8333, 0.4016], ["Ga", 1.0, 0.3333, 0.4016], ["N", 0.0, 0.5, 0.3889], ["N", 0.1667, 0.8333, 0.3889], ["N", 0.0, 0.0, 0.3889], ["N", 0.1667, 0.3333, 0.3889], ["N", 0.3333, 0.6667, 0.3889], ["N", 0.3333, 0.1667, 0.3889], ["N", 0.5, 0.5, 0.3889], ["N", 0.6667, 0.8333, 0.3889], ["N", 0.5, 0.0, 0.3889], ["N", 0.6667, 0.3333, 0.3889], ["N", 0.8333, 0.6667, 0.3889], ["N", 0.8333, 0.1667, 0.3889], ["Ga", 0.0, 0.5, 0.3501], ["Ga", 0.1667, 0.8333, 0.3501], ["Ga", 0.0, 0.0, 0.3501], ["Ga", 0.1667, 0.3333, 0.3501], ["Ga", 0.3333, 0.6667, 0.3501], ["Ga", 0.3333, 0.1667, 0.3501], ["Ga", 0.5, 0.5, 0.3501], ["Ga", 0.6667, 0.8333, 0.3501], ["Ga", 0.5, 0.0, 0.3501], ["Ga", 0.6667, 0.3333, 0.3501], ["Ga", 0.8333, 0.6667, 0.3501], ["Ga", 0.8333, 0.1667, 0.3501], ["N", 0.1667, 0.6667, 0.3374], ["N", 0.3333, 1.0, 0.3374], ["N", 0.1667, 0.1667, 0.3374], ["N", 0.3333, 0.5, 0.3374], ["N", 0.5, 0.8333, 0.3374], ["N", 0.5, 0.3333, 0.3374], ["N", 0.6667, 0.6667, 0.3374], ["N", 0.8333, 1.0, 0.3374], ["N", 0.6667, 0.1667, 0.3374], ["N", 0.8333, 0.5, 0.3374], ["N", 0.0, 0.8333, 0.3374], ["N", 1.0, 0.3333, 0.3374], ["H", 0.3333, 1.0, 0.3172], ["H", 0.1667, 0.1667, 0.3172], ["H", 0.3333, 0.5, 0.3172], ["H", 0.5, 0.8333, 0.3172], ["H", 0.6667, 0.6667, 0.3172], ["H", 0.6667, 0.1667, 0.3172], ["H", 0.8333, 0.5, 0.3172], ["H", 0.0, 0.8333, 0.3172], ["H", 1.0, 0.3333, 0.3172], ["Ga", 0.0063, 0.4952, 0.9979], ["Ga", 0.1589, 0.8263, 0.0], ["Ga", 0.006, 0.0088, 0.9973], ["Ga", 0.1671, 0.3358, 0.0053], ["Ga", 0.335, 0.6766, 0.9995], ["Ga", 0.3424, 0.1644, 0.9987], ["Ga", 0.4874, 0.4933, 0.9982], ["Ga", 0.6666, 0.8295, 0.9998], ["Ga", 0.4979, 0.0054, 0.0087], ["Ga", 0.6707, 0.3468, 0.995], ["Ga", 0.8338, 0.6706, 0.0005], ["Ga", 0.8205, 0.1565, 0.9981], ["N", 0.1645, 0.663, 0.0131], ["N", 0.3256, 0.9939, 0.0144], ["N", 0.1756, 0.1709, 0.0119], ["N", 0.3306, 0.5067, 0.0132], ["N", 0.5045, 0.8395, 0.0139], ["N", 0.5037, 0.3359, 0.0116], ["N", 0.6591, 0.6591, 0.0123], ["N", 0.8349, 0.999, 0.0118], ["N", 0.6654, 0.1771, 0.0123], ["N", 0.8398, 0.5029, 0.0108], ["N", 0.9981, 0.8399, 0.0126], ["N", 0.9922, 0.3223, 0.0126], ["Ga", 0.1661, 0.6658, 0.0511], ["Ga", 0.3298, 0.9989, 0.0526], ["Ga", 0.1675, 0.1654, 0.0512], ["Ga", 0.3347, 0.5022, 0.0518], ["Ga", 0.5007, 0.8321, 0.0523], ["Ga", 0.5017, 0.3342, 0.0503], ["Ga", 0.6654, 0.6651, 0.0509], ["Ga", 0.8342, 0.9999, 0.0505], ["Ga", 0.6695, 0.1716, 0.0516], ["Ga", 0.8342, 0.5001, 0.0501], ["Ga", 0.9994, 0.8346, 0.0509], ["Ga", 0.9978, 0.3322, 0.0515], ["N", 0.0, 0.5, 0.0641], ["N", 0.1667, 0.8333, 0.0641], ["N", 0.0, 0.0, 0.0641], ["N", 0.1667, 0.3333, 0.0641], ["N", 0.3333, 0.6667, 0.0641], ["N", 0.3333, 0.1667, 0.0641], ["N", 0.5, 0.5, 0.0641], ["N", 0.6667, 0.8333, 0.0641], ["N", 0.5, 0.0, 0.0641], ["N", 0.6667, 0.3333, 0.0641], ["N", 0.8333, 0.6667, 0.0641], ["N", 0.8333, 0.1667, 0.0641], ["Ga", 0.0, 0.5, 0.1029], ["Ga", 0.1667, 0.8333, 0.1029], ["Ga", 0.0, 0.0, 0.1029], ["Ga", 0.1667, 0.3333, 0.1029], ["Ga", 0.3333, 0.6667, 0.1029], ["Ga", 0.3333, 0.1667, 0.1029], ["Ga", 0.5, 0.5, 0.1029], ["Ga", 0.6667, 0.8333, 0.1029], ["Ga", 0.5, 0.0, 0.1029], ["Ga", 0.6667, 0.3333, 0.1029], ["Ga", 0.8333, 0.6667, 0.1029], ["Ga", 0.8333, 0.1667, 0.1029], ["N", 0.1667, 0.6667, 0.1156], ["N", 0.3333, 1.0, 0.1156], ["N", 0.1667, 0.1667, 0.1156], ["N", 0.3333, 0.5, 0.1156], ["N", 0.5, 0.8333, 0.1156], ["N", 0.5, 0.3333, 0.1156], ["N", 0.6667, 0.6667, 0.1156], ["N", 0.8333, 1.0, 0.1156], ["N", 0.6667, 0.1667, 0.1156], ["N", 0.8333, 0.5, 0.1156], ["N", 0.0, 0.8333, 0.1156], ["N", 1.0, 0.3333, 0.1156], ["Ga", 0.1667, 0.6667, 0.1544], ["Ga", 0.3333, 1.0, 0.1544], ["Ga", 0.1667, 0.1667, 0.1544], ["Ga", 0.3333, 0.5, 0.1544], ["Ga", 0.5, 0.8333, 0.1544], ["Ga", 0.5, 0.3333, 0.1544], ["Ga", 0.6667, 0.6667, 0.1544], ["Ga", 0.8333, 1.0, 0.1544], ["Ga", 0.6667, 0.1667, 0.1544], ["Ga", 0.8333, 0.5, 0.1544], ["Ga", 0.0, 0.8333, 0.1544], ["Ga", 1.0, 0.3333, 0.1544], ["N", 0.0, 0.5, 0.1671], ["N", 0.1667, 0.8333, 0.1671], ["N", 0.0, 0.0, 0.1671], ["N", 0.1667, 0.3333, 0.1671], ["N", 0.3333, 0.6667, 0.1671], ["N", 0.3333, 0.1667, 0.1671], ["N", 0.5, 0.5, 0.1671], ["N", 0.6667, 0.8333, 0.1671], ["N", 0.5, 0.0, 0.1671], ["N", 0.6667, 0.3333, 0.1671], ["N", 0.8333, 0.6667, 0.1671], ["N", 0.8333, 0.1667, 0.1671], ["Ga", 0.0, 0.5, 0.2058], ["Ga", 0.1667, 0.8333, 0.2058], ["Ga", 0.0, 0.0, 0.2058], ["Ga", 0.1667, 0.3333, 0.2058], ["Ga", 0.3333, 0.6667, 0.2058], ["Ga", 0.3333, 0.1667, 0.2058], ["Ga", 0.5, 0.5, 0.2058], ["Ga", 0.6667, 0.8333, 0.2058], ["Ga", 0.5, 0.0, 0.2058], ["Ga", 0.6667, 0.3333, 0.2058], ["Ga", 0.8333, 0.6667, 0.2058], ["Ga", 0.8333, 0.1667, 0.2058], ["N", 0.1667, 0.6667, 0.2185], ["N", 0.3333, 1.0, 0.2185], ["N", 0.1667, 0.1667, 0.2185], ["N", 0.3333, 0.5, 0.2185], ["N", 0.5, 0.8333, 0.2185], ["N", 0.5, 0.3333, 0.2185], ["N", 0.6667, 0.6667, 0.2185], ["N", 0.8333, 1.0, 0.2185], ["N", 0.6667, 0.1667, 0.2185], ["N", 0.8333, 0.5, 0.2185], ["N", 0.0, 0.8333, 0.2185], ["N", 1.0, 0.3333, 0.2185], ["H", 0.3333, 1.0, 0.2387], ["H", 0.1667, 0.1667, 0.2387], ["H", 0.3333, 0.5, 0.2387], ["H", 0.5, 0.8333, 0.2387], ["H", 0.6667, 0.6667, 0.2387], ["H", 0.6667, 0.1667, 0.2387], ["H", 0.8333, 0.5, 0.2387], ["H", 0.0, 0.8333, 0.2387], ["H", 1.0, 0.3333, 0.2387], ["Ca", 0.4686, 0.3167, 0.9385], ["Ca", 0.879, 0.1795, 0.7965], ["O", 0.2602, 0.0304, 0.7093], ["O", 0.588, 0.4745, 0.6488], ["O", 0.6568, 0.7388, 0.7006], ["O", 0.8724, 0.6694, 0.5907], ["O", 0.0496, 0.8789, 0.8571], ["Ta", 0.2265, 0.5456, 0.7923], ["O", 0.6116, 0.541, 0.9171], ["O", 0.1379, 0.2456, 0.7231], ["Ca", 0.1705, 0.6633, 0.9408], ["Ca", 0.8281, 0.9668, 0.9391], ["O", 0.7156, 0.7206, 0.831], ["O", 0.3311, 0.0866, 0.8333], ["O", 0.7833, 0.2999, 0.7718], ["O", 0.8842, 0.0841, 0.7557], ["O", 0.9343, 0.9044, 0.7251], ["O", 0.267, 0.1822, 0.9125], ["O", 0.6388, 0.8326, 0.5939], ["Ca", 0.8707, 0.8405, 0.6773], ["O", 0.0771, 0.4365, 0.6491], ["Ca", 0.8972, 0.5553, 0.8006], ["O", 0.0364, 0.0585, 0.9613], ["O", 0.1386, 0.3545, 0.7991], ["O", 0.1212, 0.6334, 0.6854], ["O", 0.9116, 0.181, 0.9135], ["Ca", 0.2804, 0.0542, 0.8787], ["O", 0.4906, 0.334, 0.6977], ["O", 0.5037, 0.7851, 0.8637], ["Ca", 0.2181, 0.1636, 0.6834], ["Ca", 0.1892, 0.9885, 0.9415], ["O", 0.3462, 0.1886, 0.5914], ["O", 0.2603, 0.6177, 0.5907], ["O", 0.2359, 0.7661, 0.8602], ["O", 0.731, 0.0358, 0.6465], ["O", 0.3623, 0.7234, 0.9647], ["Ca", 0.9593, 0.9201, 0.7731], ["O", 0.4542, 0.3535, 0.7808], ["O", 0.6481, 0.8199, 0.9643], ["O", 0.5187, 0.1876, 0.7521], ["Ca", 0.1213, 0.2438, 0.9299], ["O", 0.7899, 0.0772, 0.707], ["O", 0.5431, 0.5075, 0.5921], ["O", 0.5075, 0.1095, 0.6576], ["O", 0.708, 0.7613, 0.7646], ["Ca", 0.4797, 0.6434, 0.94], ["O", 0.8368, 0.8007, 0.6342], ["Ta", 0.6244, 0.3326, 0.7778], ["Ca", 0.3416, 0.9674, 0.7431], ["O", 0.3938, 0.5779, 0.6424], ["O", 0.1222, 0.9176, 0.6457], ["O", 0.0043, 0.9597, 0.5939], ["Ca", 0.4236, 0.795, 0.6111], ["O", 0.9675, 0.0297, 0.8128], ["Ta", 0.002, 0.8132, 0.6159], ["Ta", 0.9557, 0.0827, 0.7208], ["O", 0.9116, 0.541, 0.9172], ["Ca", 0.3481, 0.3585, 0.6138], ["Ca", 0.0509, 0.4195, 0.6035], ["Ca", 0.1163, 0.4568, 0.7209], ["O", 0.1358, 0.8054, 0.9651], ["O", 0.858, 0.1879, 0.5941], ["Ca", 0.0406, 0.7271, 0.8878], ["O", 0.4838, 0.9998, 0.5942], ["O", 0.6889, 0.071, 0.824], ["O", 0.6274, 0.8835, 0.9127], ["Ca", 0.5694, 0.9539, 0.6779], ["Ta", 0.2505, 0.5864, 0.662], ["O", 0.2182, 0.5736, 0.7566], ["Ca", 0.6689, 0.1561, 0.6173], ["Ta", 0.3814, 0.8206, 0.8844], ["O", 0.8714, 0.7646, 0.9112], ["O", 0.0386, 0.4594, 0.9637], ["Ta", 0.9217, 0.5255, 0.6737], ["O", 0.6939, 0.3898, 0.9577], ["O", 0.2941, 0.5238, 0.6926], ["Ca", 0.2482, 0.1896, 0.8051], ["Ca", 0.7062, 0.1918, 0.7311], ["O", 0.993, 0.0806, 0.6814], ["Ca", 0.5573, 0.1531, 0.8387], ["Ca", 0.5921, 0.842, 0.8246], ["Ca", 0.7661, 0.6655, 0.7312], ["O", 0.3517, 0.7873, 0.656], ["O", 0.9599, 0.6241, 0.6396], ["Ca", 0.7399, 0.0563, 0.8825], ["O", 0.1603, 0.3166, 0.5925], ["O", 0.2037, 0.0453, 0.7708], ["Ca", 0.1848, 0.8531, 0.8237], ["O", 0.7494, 0.3619, 0.6565], ["O", 0.1236, 0.6225, 0.8067], ["Ca", 0.8534, 0.3208, 0.9391], ["O", 0.2424, 0.8698, 0.9082], ["O", 0.8233, 0.6875, 0.9645], ["O", 0.497, 0.0291, 0.8802], ["O", 0.9616, 0.7772, 0.8075], ["Ca", 0.3283, 0.0396, 0.6189], ["O", 0.3319, 0.6749, 0.9093], ["O", 0.4157, 0.6451, 0.8019], ["Ca", 0.6404, 0.8633, 0.7351], ["Ca", 0.8416, 0.9977, 0.6132], ["Ca", 0.6135, 0.6678, 0.6214], ["Ca", 0.6624, 0.7361, 0.8846], ["Ca", 0.7427, 0.4943, 0.6168], ["O", 0.163, 0.8364, 0.5948], ["Ca", 0.3278, 0.224, 0.7426], ["O", 0.6667, 0.3597, 0.8145], ["O", 0.3592, 0.2297, 0.6487], ["Ta", 0.9045, 0.8759, 0.836], ["Ca", 0.2319, 0.8743, 0.6787], ["Ta", 0.5379, 0.2955, 0.6645], ["Ta", 0.791, 0.6007, 0.9321], ["Ca", 0.5015, 0.5454, 0.6827], ["O", 0.51, 0.9543, 0.7218], ["O", 0.4162, 0.4489, 0.9641], ["O", 0.3801, 0.132, 0.9651], ["O", 0.9044, 0.3806, 0.6994], ["Ca", 0.8943, 0.2114, 0.6688], ["O", 0.8581, 0.6243, 0.6923], ["O", 0.8259, 0.9329, 0.8633], ["O", 0.7067, 0.3317, 0.5914], ["Ca", 0.5426, 0.9388, 0.9491], ["O", 0.7359, 0.5188, 0.7664], ["O", 0.7581, 0.1201, 0.9637], ["Ca", 0.5946, 0.5941, 0.7932]]}, "definitions": "The barrier for holes is the channel's valence edge less the insulator's, and that for electrons is the insulator's conduction edge less the channel's. By our own rule, the glass's valence edge passes over one filled level for every 20 anions, which in oxides usually puts it 0.2 to 0.7 eV under the highest, and with nitrogen can put it further. Its conduction edge passes over up to as many empty levels that are spread over fewer than ten atoms.", "run_times": ["r²SCAN and HSE06 on the channel's crystal (4 atoms): 11 s on 16 vCPUs (Intel Xeon).", "melt, quench and vibrations of the glass with PET-MAD, 6 runs (115 atoms): 1,773 to 2,283 s each on 4 vCPUs (AMD EPYC).", "r²SCAN relaxation of the glass in the DFT code, 6 runs (115 atoms): 332 to 1,734 s each on 16 vCPUs (Intel Xeon).", "levels of the glass in the DFT code, once with HSE06 and twice with dielectric-dependent PBE0, 6 runs (115 atoms): 503 to 662 s each on 16 vCPUs (Intel Xeon).", "melt and quench of the insulator on the channel with PET-MAD, 10 runs (292 atoms): 1,267 to 3,493 s each on 16 vCPUs (AMD EPYC, Intel Xeon).", "r²SCAN relaxation of the stack in the DFT code, 10 runs (382 atoms): 546 to 2,180 s each on 16 vCPUs (Intel Xeon)."]}